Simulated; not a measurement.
{"formula": "C12H8Br2N4Ni", "space_group": "P-1", "property": "refractive index and optical absorption", "method": {"name": "r²SCAN+rVV10 by independent particles, moved to HSE06's gap, without excitons, local fields, phonons or spin–orbit coupling", "program": "dft", "known_error": "We have no test on magnets, and in our tests on 54 other crystals with direct gaps over 1.2 eV, it missed the refractive index measured below the gap by 3% on average."}, "notes": ["In a magnet one shift for all transitions is crude, and those within an ion's own shell, which colour many such crystals, are missing. Local fields would lower the index and the absorption most for light polarised perpendicular to its chains.", "The onsets share the error of HSE06's gap. In our tests on 44 magnetic insulators of 3d metals, HSE06 missed the measured gap, mostly an edge of absorption, by 0.7 eV on average, and was usually too wide.", "Coordinates of k are in the reciprocal axes of the conventional cell.", "The remaining notes are on the crystal's structure and ground state.", "Without a U, the gap in r²SCAN+rVV10 of a compound with moments on an open d shell can be several times too narrow.", "r²SCAN+rVV10 can choose the wrong magnetic order, or give one to a crystal that really has none."], "caution": "The crystal's structure or ground state is in some doubt; see the notes after the results.", "structure": {"cell": {"a": 3.678, "b": 13.382, "c": 13.474, "alpha": 86.18, "beta": 84.38, "gamma": 82.86}, "sites": [["Ni", "1a", 0, 0, 0], ["Ni", "1g", 0, 0.5, 0.5], ["C", "2i", -0.001, 0.3458, 0.6713], ["C", "2i", 0.044, 0.6921, 0.2305], ["C", "2i", 0.1208, 0.627, 0.1538], ["C", "2i", 0.1003, 0.4909, 0.2802], ["C", "2i", 0.0922, -0.0001, 0.7793], ["C", "2i", 0.1482, 0.5236, 0.1797], ["C", "2i", 0.1462, 0.838, 0.8484], ["C", "2i", 0.1829, 0.0406, 0.6025], ["C", "2i", 0.1727, 0.9663, 0.683], ["C", "2i", 0.2267, 0.7986, 0.7549], ["C", "2i", 0.2434, 0.8627, 0.6699], ["C", "2i", 0.2284, 0.4494, 0.1075], ["N", "2i", 0.0306, 0.5548, 0.3532], ["N", "2i", 0.0816, 0.9376, 0.8606], ["N", "2i", 0.1892, 0.1047, 0.5405], ["N", "2i", 0.2957, 0.386, 0.052], ["H", "2i", -0.0187, 0.2275, 0.7862], ["H", "2i", 0.0574, 0.2964, 0.6099], ["H", "2i", 0.0358, 0.0793, 0.7916], ["H", "2i", 0.1209, 0.4114, 0.3026], ["H", "2i", 0.1595, 0.6544, 0.0766], ["H", "2i", 0.1337, 0.7894, 0.9158], ["H", "2i", 0.2785, 0.7177, 0.7489], ["H", "2i", 0.3083, 0.8343, 0.5961], ["Br", "2i", 0.4275, 0.6264, 0.5392], ["Br", "2i", 0.4649, 0.1244, 0.9424]], "relaxed_in": "r²SCAN+rVV10", "starting_structure": "a measured one from the Crystallography Open Database"}, "values": {"refractive_index_at_long_wavelengths": 1.85, "electronic_permittivity": 3.41, "refractive_index_at_589_nm": 1.9, "refractive_index_at_589_nm_by_polarisation": {"at 4° from a": 1.67, "nearly perpendicular to the ac plane": 1.99, "nearly perpendicular to the ab plane": 2.03}, "birefringence_at_long_wavelengths": 0.318, "birefringence_at_589_nm": 0.355, "abbe_number": 20, "onset_of_direct_absorption_at_1_per_μm_eV": 3.75, "onset_above_band_gap_eV": 0.87, "onset_of_direct_absorption_at_10_per_μm_eV": 4.29, "direct_absorption_at_589_nm_per_μm": 0, "efficiency_of_an_ideal_solar_cell_0.5_μm_thick_by_direct_absorption_percent": 0.8}, "ground_state": {"method": "r²SCAN+rVV10", "program": "dft", "energy_above_hull_meV_per_atom": 276, "magnetic_order": "ferrimagnetic", "kind_of_order_is_decided_in_this_method": false}, "notes_on_the_results": {"notes": ["Every transition is moved up by 1.11 eV, which makes the least direct gap 3.25 eV, as in HSE06. The band gap in HSE06 is 2.88 eV, and without phonons nothing is absorbed between the two.", "The transition across r²SCAN+rVV10's least direct gap, at a point near k = (0.18, 0.12, 0.11), is weak: its Kane energy 2|p|²/m is 0.01 eV, as a mean over polarisations. The first transition at that point whose mean Kane energy is 1 eV or more lies 1.27 eV higher.", "Direct absorption that is under 1 per μm, but can still matter in a thick piece, begins at the least direct gap of 3.25 eV.", "Some polarisation reaches 1 per μm at 3.44 eV, and at 4.04 eV all of them do, a spread of 0.60 eV. The first polarisation lies at 40° from b and the last along a, 89° apart. In between, the strongest absorption falls back to 1.2 per μm, at 3.68 eV.", "Up to 10 eV, the mean ε₂, smoothed by 0.1 eV, has 5 peaks, of which the lowest in energy and the most prominent are 2.3 at 4.7 eV, 7.2 at 5.8 eV, 2.4 at 7.1 eV and 3.1 at 9.5 eV.", "Sunlight (AM1.5G) offers 2.6 mA/cm² above the band gap of 2.88 eV, of which a film 500 nm thick on a mirror, with no reflection at its front, absorbs 0.3 by direct transitions. With only the radiative loss of a perfect absorber with that gap, a film's efficiency would be 0.8%. With so indirect a gap a real film also absorbs with a phonon's help, as silicon does, and could be far more efficient.", "The remaining notes are on the crystal's structure and ground state.", "The magnetic order is undecided, since the lowest states are too close to rank with confidence. Its opposed Ni moments are equal, as in an antiferromagnet, and it counts as ferrimagnetic only because no symmetry relates their sites."]}, "run_times": {"this_property": ["HSE06 single point with band energies (54 atoms, 12 k-points, bands at 8 k-points, spin-polarised): 63 s on 32 vCPUs (AMD EPYC).", "r²SCAN+rVV10 single point with independent-particle optics (54 atoms, 64 k-points, 32-point k-mesh for the optics, 265 bands, k·p interpolation between the k-points, spin-polarised): 3.6 min on 16 vCPUs (AMD EPYC).", "r²SCAN+rVV10 single point with independent-particle optics (54 atoms, 64 k-points, 1 k-point for the optics, 84 empty bands, spin-polarised): 2.6 min on 16 vCPUs (AMD EPYC).", "Together these used 2.2 vCPU-hours."]}}